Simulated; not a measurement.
{"step": "Co(tmeda)Cl2* → Co(CH3N(CH2)CH2CH2N(CH3)CH3)Cl2* + H*", "abbreviations": {"tmeda": "tetramethylethylenediamine, C6H16N2"}, "face": "CoSi(100)", "about": "Part of a network of reactions for the thermal atomic layer deposition of CoSi on itself. The slab was cut from the crystal at rev-vdW-DF2's lattice (a = 4.419 Å), and is 7.5 Å thick, with its lowest 50% of atoms held and Co and Si outermost. In rev-vdW-DF2 it had the lowest surface energy, by only 1 to 3%, of 29 endings of 6 low-index faces that aren't polar, each in its smallest cell, at chemical potentials midway between those of the film's equilibria with its two neighbouring solids. In rev-vdW-DF2's tests of this slab with Cl, CO and an adatom, a finer k-mesh than the energies' moved an energy of adsorption by up to 0.008 eV (0.5%), a wider cell (where the site was the same) by 0.005 eV (0.3%), and more held layers by 0.01 eV (0.7%), where the percentages are of those energies' mean size. The clean slab has no moment in rev-vdW-DF2, but r²SCAN+rVV10 has a magnetic state that is 20 meV an atom lower, which isn't used.", "method": "Plane-wave PAW DFT in our DFT code. rev-vdW-DF2 made the structures and vibrations, from starts that learned potentials proposed, and r²SCAN+rVV10, optB88-vdW and RPBE are single points on those structures. optB88-vdW is close kin to rev-vdW-DF2, so their agreement shows little, and RPBE has no dispersion, so it binds large fragments too weakly. A star marks what is adsorbed. Each fragment is alone in its cell on a clean face, where a film that grows is crowded and rough. Energies are electronic, with no zero-point energy unless they say so. The slab is Co64Si64, with its lowest 64 atoms held, in a cell of 1.56 nm² by 25 Å, with a dipole correction. Its k-mesh is 2×2 shifted for structures and 2×2 shifted for energies, which are extrapolated from a Gaussian smearing of 0.2 eV. Each energy had a search for lower electronic states. rev-vdW-DF2's also tested for a magnet, and the other methods have spin only where it found one. Wavenumbers are with the slab held still, so by the reduced mass the stretch of a bond to one of its atoms is too low, by up to about half where that atom is much the lighter. Reactants and products are each at their lowest found, and apart, from runs that aren't among those timed here. For a metal complex that any cycle doses, a whole silane, H2, O2, O3 and N2O, that is only among the forms in which it lands from the gas. Free molecules and solids were relaxed in rev-vdW-DF2 too, in cells and meshes of their own, and each method has one cutoff for them and the slab. Atoms count as bonded within 1.22 times the sum of their covalent radii plus 0.1 Å, and hollows of different stacking aren't told apart.", "search": "The learned potential PET-MAD began 18 scans and 40 guesses with the bonds half made, and refined the lowest, which it also tried at 24 other places. Another learned potential climbed from 32 copies of the lowest tops. A second search began from a low pose of Co(tmeda)Cl2* that DFT had relaxed, and DFT also tried pulling that apart. DFT tried 5 of the lowest paths, and a lower one may exist. Moves between sites and conformers are taken to be faster than the step. One calculator jumped between all these structures, which is the likely cause of any warning on its trajectory's energy.", "known_errors": ["Against 15 barriers of small molecules on Ru, Rh, Ir and NiAl, derived from measurements (three are those of functionals that match molecular beams, one of them RPBE), the mean absolute error was 0.41 eV (46% of the mean size) in rev-vdW-DF2, 0.50 (55%) in r²SCAN+rVV10, 0.35 (39%) in optB88-vdW and 0.16 (18%) in RPBE. On average rev-vdW-DF2 put the 7 from the gas 0.56 eV (77%) too low, the 5 splittings on the surface 0.29 eV (31%) too low and the 3 recombinations 0.28 eV (22%) too high. In rev-vdW-DF2, 29 differences between them of over 0.2 eV (0.87 on average) were 58% off, and 86% had the right sign. So rev-vdW-DF2 missed our pass mark (0.2 eV and 25%, with differences under 50% off and 85% right in sign). RPBE met it. Trends between faces are barely tested. No measured case had a halogen, a precursor or a large ligand, or was on Mo or a silicide.", "In all 26 whole reactions that were checked against tabulated enthalpies (of metal halides, carbonyls and RuO₄), all four methods put the way from the gaseous precursor to the film too far uphill, by a mean 1.6 to 1.9 eV a molecule (47% to 57% of the mean size). Their spread doesn't show this error, and how it's shared among the steps is unknown.", "A random 162 steps were searched again on PET-MAD alone, about three times as hard and from another seed. In rev-vdW-DF2 its top was over 0.1 eV lower (about 14% of a typical barrier) in 24, and that much higher in 11. Only 10 of the lower ones were converged saddles that lead to the products, and those were at most 0.5 eV lower.", "As a test of the program alone, VASP made r²SCAN+rVV10 single points on the same structures for 1099 steps of smaller fragments without spin. Its barriers differed from our DFT code's by a mean 0.004 eV (0.6% of their mean size), and by at most 0.03."], "outcome": "The top is a saddle that was converged on DFT's forces, with a negative curvature along its mode. DFT relaxations from its two sides gave the structures before and after it. Those could stop at 0.05 eV/Å, so either may be a shelf and no true minimum.", "top_above_the_reactants_eV": {"rev-vdW-DF2": 1.22, "r²SCAN+rVV10": 1.28, "optB88-vdW": 1.27, "RPBE": 1.11, "range": "0.17 eV, 14% of their mean size (0.06 eV without RPBE)"}, "top_above_the_free_molecule_eV": {"rev-vdW-DF2": -2.5, "r²SCAN+rVV10": -1.9, "optB88-vdW": -2.39, "RPBE": -0.03, "range": "2.47 eV, 145% of their mean size (0.60 eV without RPBE)", "signs": "too near zero to tell"}, "reaction_energy_eV": {"rev-vdW-DF2": 0.44, "r²SCAN+rVV10": 0.42, "optB88-vdW": 0.53, "RPBE": 0.73, "range": "0.31 eV, 58% of their mean size (0.11 eV without RPBE)", "signs": "agree"}, "rates": {"about": "By transition-state theory, at kT/h over the highest in free energy of the top and the two sides, with no tunnelling, diffusion or count of equivalent paths. Where two fragments meet, a constant is per site, and is to be multiplied by both coverages. The adsorbate's atoms vibrate harmonically on a rigid slab, with imaginary modes and those under 50 cm⁻¹ raised to that, which understates the entropy of what is loosely bound.", "°C": [200, 300, 400], "forward": {"rev-vdW-DF2_zero_point_change_to_the_top_eV": -0.18, "rev-vdW-DF2_prefactor_over_the_top_at_300_°C_per_s": "4.7e+13", "log10_rate_constant_per_s": {"rev-vdW-DF2": [2.5, 4.5, 6.0], "r²SCAN+rVV10": [1.8, 3.9, 5.5], "optB88-vdW": [1.9, 4.1, 5.6], "RPBE": [3.6, 5.5, 6.8], "range": [1.8, 1.6, 1.3], "range_without_RPBE": [0.7, 0.6, 0.5]}}, "backward": {"rev-vdW-DF2_zero_point_change_to_the_top_eV": 0.01, "rev-vdW-DF2_prefactor_over_the_top_at_300_°C_per_s": "1.2e+14", "log10_rate_constant_per_s": {"rev-vdW-DF2": [5.6, 7.2, 8.3], "r²SCAN+rVV10": [4.8, 6.5, 7.7], "optB88-vdW": [6.0, 7.5, 8.5], "RPBE": [9.9, 10.7, 11.3], "range": [5.1, 4.2, 3.6], "range_without_RPBE": [1.2, 1.0, 0.8]}}, "from_the_gas": {"about": "Of an ideal gas that is trapped at every collision, and then either leaves or takes this step, on 15 sites a nm².", "collisions_per_site_and_s_at_10_Pa": [5100.0, 4700.0, 4300.0], "log10_chance_per_collision": {"rev-vdW-DF2": [0.0, 0.0, 0.0], "r²SCAN+rVV10": [0.0, 0.0, 0.0], "optB88-vdW": [0.0, 0.0, 0.0], "RPBE": [-6.0, -6.1, -6.2], "range": [6.0, 6.1, 6.2], "range_without_RPBE": [0.0, 0.0, 0.0]}}}, "in_rev-vdW-DF2": {"apart": {"Co(tmeda)Cl2*": "Co to 2 Co and 2 Si; N to 1 Co; Cl to 1 Co (×2)", "Co(CH3N(CH2)CH2CH2N(CH3)CH3)Cl2*": "Co to 3 Co and 2 Si; C to 1 Si; N to 1 Co; Cl to 1 Co (×2)", "H*": "H to 1 Co and 1 Si"}, "along_the_path": {"before": {"eV_against_the_top_on_the_structures_mesh": -0.52, "parting_C2–H5_Å": 1.18, "bonded": "Co to 2 Co and 2 Si; H to 1 Co; Cl to 1 Co (×2)"}, "top": {"eV_against_the_top_on_the_structures_mesh": 0.0, "parting_C2–H5_Å": 1.66, "bonded": "Co to 2 Co and 2 Si; C to 1 Co; H to 1 Co; Cl to 1 Co (×2)"}, "after": {"eV_against_the_top_on_the_structures_mesh": -0.18, "parting_C2–H5_Å": 2.25, "bonded": "Co to 2 Co and 2 Si; C to 1 Co; H to 1 Co and 1 Si; Cl to 1 Co (×2)"}}, "at_the_top": {"bonds_to_the_slab_Å": {"Co1–Si(s)": [2.2, 2.28], "Co1–Co(s)": [2.59, 2.7], "C2–Co(s)": [2.34], "H5–Co(s)": [1.52], "Cl26–Co(s)": [2.25], "Cl27–Co(s)": [2.25]}, "own_bonds_Å": {"C2–N6": 1.38, "N6–C7": 1.45, "N6–C11": 1.46, "C11–C14": 1.54, "C14–N17": 1.49, "N17–C18": 1.48, "N17–C22": 1.48, "Co1–Cl26": 2.42, "Co1–Cl27": 2.27}, "bader_charge_e": -0.78, "bader_charges_e": {"Co1": 0.2, "C2": 0.32, "N6": -1.03, "C7": 0.34, "C11": 0.34, "C14": 0.29, "N17": -0.92, "C18": 0.28, "C22": 0.29, "Cl26": -0.56, "Cl27": -0.52}, "work_function_eV": {"clean": 4.79, "with_it": 4.09}, "d_band_centre_of_the_bonded_atoms_when_clean_eV": -1.12, "largest_move_of_a_slab_atom_Å": 0.2, "wavenumbers_cm-1": "726i 57 58 82 93 104 116 123 137 147 165 171 187 208 213 220 234 248 255 274 280 285 309 339 380 406 439 451 490 495 617 780 799 830 864 974 1000 1014 1032 1053 1081 1090 1093 1101 1139 1151 1205 1225 1281 1302 1320 1356 1370 1384 1401 1405 1410 1426 1434 1435 1437 1443 1451 1457 1466 1934 2825 2862 2869 2889 2919 2939 2963 2978 2982 2995 3024 3027 3032 3068 3081", "structure_Å": "Co1 0.00 0.00 1.32; C2 -0.37 4.62 2.20; H3 0.71 4.43 2.24; H4 -0.61 5.64 1.91; H5 -0.52 3.22 1.32; N6 -1.04 4.22 3.34; C7 -2.37 4.75 3.55; H8 -2.72 4.49 4.56; H9 -3.11 4.37 2.81; H10 -2.34 5.85 3.46; C11 -0.79 2.85 3.77; H12 -0.76 2.82 4.87; H13 0.20 2.56 3.40; C14 -1.86 1.88 3.25; H15 -2.21 2.20 2.25; H16 -2.74 1.93 3.92; N17 -1.43 0.47 3.13; C18 -2.68 -0.32 3.04; H19 -3.27 -0.22 3.97; H20 -2.44 -1.38 2.86; H21 -3.29 0.07 2.20; C22 -0.74 0.06 4.38; H23 -1.37 0.29 5.26; H24 -0.56 -1.02 4.35; H25 0.22 0.56 4.47; Cl26 -0.15 -2.26 2.18; Cl27 1.92 0.67 2.32; Co(s) -1.59 0.11 -0.85; Si(s) 0.56 -0.88 -0.71; Si(s) -0.05 1.81 0.08; Co(s) 2.20 0.59 0.09; Co(s) -0.96 3.91 0.05; Co(s) -0.93 -2.46 0.07"}}, "notes": ["Whatever has over nine atoms other than H is in a wider cell than the rest. Each energy is taken against its own cell's clean slab."], "notes_on_the_results": {"doubts": ["Co(tmeda)Cl2* has a moment, but r²SCAN+rVV10 would make the whole slab a magnet. So that method ran without spin, and its energy includes rev-vdW-DF2's change with spin, of -0.00 eV."]}, "run_times": ["a search for a fragment's poses with the learned potential PET-MAD (155 atoms): 836 s on 16 vCPUs (AMD EPYC).", "a search for a step's saddles with the learned potential PET-MAD, 2 runs (155 atoms): 1,040 to 1,268 s each on 16 vCPUs (AMD EPYC).", "rev-vdW-DF2 search for a saddle and its ends in our DFT code, with the learned potential PET-MAD choosing the steps, 4 runs (155 atoms): 2,239 to 22,564 s each on 16 vCPUs (AMD EPYC, Intel Xeon).", "rev-vdW-DF2 relaxation of a slab in our DFT code (128 atoms): 64 s on 16 vCPUs (AMD EPYC).", "rev-vdW-DF2 single point on a slab in our DFT code, with a search for lower electronic states, 3 runs (128 to 155 atoms): 55 to 1,913 s each on 16 vCPUs (AMD EPYC).", "r²SCAN+rVV10 single point on a slab in our DFT code, with a search for lower electronic states, 2 runs (128 to 155 atoms): 196 to 237 s each on 16 vCPUs (AMD EPYC).", "optB88-vdW single point on a slab in our DFT code, with a search for lower electronic states, 2 runs (128 to 155 atoms): 63 to 77 s each on 16 vCPUs (AMD EPYC, Intel Xeon).", "RPBE single point on a slab in our DFT code, with a search for lower electronic states, 2 runs (128 to 155 atoms): 44 to 53 s each on 16 vCPUs (AMD EPYC).", "searches for saddles and their ends with a learned potential, and not DFT (155 atoms): 22 s on one shared H100.", "rev-vdW-DF2 force constants of an adsorbate by finite differences in our DFT code, 5 runs (155 atoms): 905 to 3,832 s each on 16 vCPUs (AMD EPYC, Intel Xeon)."]}